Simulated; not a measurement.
{"formula": "PbIr2O6", "space_group": "P-31m", "property": "Mössbauer parameters", "of": {"nucleus": "193Ir"}, "method": {"name": "r²SCAN", "program": "dft", "known_error": "These runs use the DFT code's usual PAW data, as the ground state did."}, "notes": ["The hyperfine field rests on the calculated magnetic order, leaves out its orbital and dipolar parts, which can be as large, and isn't given as a value. It has hardly been tested at this nucleus, and may be several times off.", "Spin–orbit coupling is left out, which can move the gradients at and beside Pb and Ir. In our tests it moved some heavy elements' by next to nothing, and Bi's in Bi₂Se₃ by over half.", "The gradients are those of the magnetic state, whose order, uneven filling of the orbitals or slight distortion can give a site a gradient or an asymmetry that the structure's symmetry forbids.", "The gradient at Ir depends on how its open d shell is filled, which spin–orbit coupling, left out here, can change. In our tests on four salts of Fe with nearly degenerate d orbitals, the splittings were mostly 1.6 to 3 times too large.", "The remaining notes are on the crystal's structure and ground state.", "Without a U, r²SCAN can turn an insulating oxide or halide with moments into a metal.", "r²SCAN can give a metal moments that are too large, or that the real one lacks, and can choose the wrong order."], "caution": "The crystal's structure or ground state is in some doubt; see the notes after the results.", "values": {"sites": {"Ir": {"isomer_shift_mm_per_s": -0.25, "quadrupole_splitting_mm_per_s": 0.78, "Vzz_1e21_V_per_m2": 5.06, "asymmetry": 0, "Vzz_axis": "along c", "contact_hyperfine_field_T": null}}}, "structure": {"cell": {"a": 5.293, "c": 5.017}, "sites": [["Pb", "1a", 0, 0, 0], ["Ir", "2d", "1/3", "2/3", 0.5], ["O", "6k", 0.3783, 0, 0.292]], "relaxed_in": "r²SCAN", "starting_structure": "a calculated one, made by putting other elements into a structure from the Materials Project or the Crystallography Open Database and relaxing it with the learned potential PET-OMat"}, "ground_state": {"method": "r²SCAN", "program": "dft", "energy_above_hull_meV_per_atom": 73, "magnetic_order": "ferromagnetic"}, "notes_on_the_results": {"notes": ["The parameters are for atoms at rest. Velocities are for the γ ray of 73 keV. The splitting has the sign of eQVzz, for the ground level's tabulated quadrupole moment Q of +751 mb (Stone, IAEA, INDC(NDS)-0833, 2021).", "At Ir the calculation gives a contact hyperfine field of −0.7 T, counted as positive along the crystal's net spin moment.", "By Löwdin's projections in the DFT code, Ir's d orbitals hold 6.84 electrons, and dxy + dx²−y² − (dxz + dyz)/2 − dz² is −0.07, with z along the axis of Vzz. These counts move charge from anions to cations, so they compare only between sites with like neighbours, and to about 0.03 electron. A positive imbalance makes Vzz more positive, but uneven p orbitals, which aren't counted, often outweigh it.", "The isomer shift is against Ir metal, from the density at the nucleus by a straight line that is fitted to the measured shifts of 7 sites. So few sites make the known error itself unsure, and five of them are complex ions, which we calculated in salts of our own choice.", "The remaining notes are on the crystal's structure and ground state.", "The Ir ions lie on a symmetry axis and, by a rough count from the net moment, may have their d level partly filled, and no run started from a Jahn–Teller distortion that alternates from ion to ion. So r²SCAN could have missed a gap that needs such a distortion, or an order of the orbitals or charges.", "The moments vanish in a run with spin–orbit coupling, so the magnetic order that is given may exist only without it."]}, "run_times": {"this_property": ["r²SCAN single point with electric field gradients (9 atoms, 16×16×16 k-mesh, spin-polarised): 44 s on 16 vCPUs (Intel Xeon).", "r²SCAN single point with electric field gradients on a coarser k-mesh as a check (9 atoms, 1,872 k-points, spin-polarised): 77 s on 4 vCPUs (Intel Xeon).", "r²SCAN single point (9 atoms, 10×10×10 k-mesh, spin-polarised): 24 s on 16 vCPUs (Intel Xeon).", "Together these used 23 vCPU-minutes."]}}